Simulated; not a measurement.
{"material": "amorphous Ge₃₃Se₆₇", "nominal_atomic_percent": {"Ge": 33.0, "Se": 67.0}, "how_its_cells_were_made": "A learned potential (a NEP) cooled 6 melts of about 100 atoms (starting temperature 1200 K) at 0.7 K/ps, under 0.3 GPa, and another, PET-MAD, annealed them. VASP, in r²SCAN+rVV10 without spin, then relaxed each glass's atoms and volume at 0 K. The melts were cooled under a load, which was chosen to bring six trial glasses near their measured densities. So fast a quench leaves more disorder than a real glass has, and the composition may really crystallise or unmix.", "cell": "Number 4 of 6. One cell's values scatter about the glass's.", "atoms_in_the_cell": {"Ge": 33, "Se": 67}, "structure": {"method": "A learned potential's quench, last relaxed in r²SCAN+rVV10 by our DFT code.", "cubic_cell_side_angstrom": 14.807, "positions_angstrom": {"Ge": [[14.31, 1.82, 8.78], [10.05, 11.8, 5.71], [14.36, 3.48, 5.44], [8.2, 5.21, 8.56], [11.39, 7.68, 3.77], [14.73, 10.69, 11.36], [7.01, 12.21, 4.5], [12.6, 13.32, 1.8], [9.62, 5.73, 11.78], [7.49, 10.74, 11.54], [8.55, 2.4, 11.05], [2.74, 11.58, 7.25], [11.74, 1.64, 10.89], [8.55, 7.11, 2.75], [5.13, 11.58, 1.61], [2.52, 7.89, 0.48], [2.99, 2.3, 14.71], [5.88, 5.19, 3.96], [6.6, 8.03, 10.3], [12.46, 1.12, 3.41], [9.57, 0.13, 5.46], [14.7, 6.45, 6.35], [8.23, 7.67, 13.83], [7.45, 3.13, 5.55], [3.3, 12.99, 4.55], [12.73, 11.84, 14.06], [14.08, 14.29, 11.82], [1.5, 5.47, 13.78], [0.85, 8.96, 8.98], [4.52, 12.8, 10.28], [6.56, 14.35, 11.65], [4.3, 0.34, 1.87], [1.38, 2.74, 11.66]], "Se": [[13.37, 14.53, 9.54], [6.12, 14.29, 9.31], [3.67, 6.44, 13.79], [14.03, 10.71, 9.08], [9.87, 9.06, 2.51], [3.79, 0.46, 4.18], [10.33, 5.61, 3.31], [10.53, 7.18, 13.4], [10.58, 13.63, 7.15], [14.5, 12.5, 0.67], [7.26, 1.47, 12.8], [13.12, 13.72, 4.07], [12.75, 5.12, 6.08], [0.92, 12.66, 12.26], [9.23, 4.21, 6.7], [0.01, 8.46, 5.07], [3.89, 5.39, 2.64], [0.28, 7.18, 0.04], [6.7, 10.42, 2.86], [3.38, 7.71, 2.71], [7.37, 0.8, 6.02], [5.31, 4.03, 5.98], [1.23, 3.72, 0.54], [4.95, 2.54, 1.22], [13.72, 7.69, 3.16], [12.05, 10.5, 5.64], [7.28, 6.19, 12.14], [6.95, 7.23, 4.52], [6.95, 3.77, 9.97], [14.75, 6.81, 8.69], [8.34, 12.86, 12.13], [8.74, 9.3, 10.21], [2.35, 0.1, 0.53], [11.99, 13.69, 12.75], [1.49, 4.82, 5.63], [5.25, 10.55, 10.61], [2.39, 10.14, 14.57], [14.12, 2.78, 3.2], [10.76, 2.05, 4.78], [6.09, 13.75, 1.28], [14.48, 1.35, 6.48], [8.1, 10.64, 6.12], [12.99, 9.89, 12.78], [0.52, 4.96, 11.71], [4.41, 13.75, 12.45], [9.45, 13.19, 3.77], [1.75, 2.0, 9.47], [1.25, 12.59, 5.71], [9.68, 1.01, 9.59], [10.15, 3.53, 12.47], [7.24, 6.56, 0.86], [2.95, 11.73, 2.59], [3.6, 2.74, 12.48], [11.03, 11.75, 0.91], [4.81, 12.12, 6.2], [7.53, 3.6, 3.22], [12.8, 3.43, 9.46], [1.61, 9.03, 11.23], [11.87, 0.69, 1.17], [6.63, 6.87, 8.14], [2.55, 9.2, 7.37], [4.74, 10.34, 14.4], [2.38, 12.73, 9.27], [10.22, 6.08, 9.53], [14.65, 1.45, 12.99], [7.8, 10.0, 13.86], [11.17, 8.36, 6.05]]}}, "density": {"method": "The volume that VASP's r²SCAN+rVV10 gave after the learned potential's quench.", "known_error": "It was about 4% under the measured density in 32 chalcogenide glasses and films.", "g_per_cm3": 3.93}, "thermal_conductivity": {"method": "Calculated by the harmonic theory of Allen and Feldman, in r²SCAN+rVV10 without spin, by our plane-wave PAW DFT code. That relaxed the cell's atoms again at its volume, to 0.003 eV/Å, and found its force constants by perturbation theory, at 300 eV and Γ. They were interpolated to 4×4×4 wavevectors, with the long-ranged forces of the Born charges. A mode's diffusivity sums its couplings to the others by the heat flux, and we gave that sum's delta function a Gaussian's standard deviation of 0.41 meV, which is four spacings of the lower half of the modes. The modes have Bose–Einstein statistics, and the structure is frozen at every temperature. Anharmonicity, the long free paths of sound waves, any electrons' heat and a film's interfaces are left out.", "known_error": "It usually reads low, and it failed its check on changes. For about 35 chalcogenide glasses and films at room temperature, it gave a median of about 0.75 of the measured value, and 0.6 to 1.15 for eight in ten. Most bulk selenides read about 0.7, as did Ge₂Sb₂Te₅, the best-measured film, while one laboratory's films and two Te-rich glasses mostly read high. It followed the changes among bulk Ge–Ga–Se glasses, but among like tellurides it did worse than assuming none. Other temperatures are unchecked, and many such glasses soften or crystallise below 600 K.", "at_300_k_w_per_m_k": 0.143, "along_x_y_and_z_at_300_k_w_per_m_k": [0.0936, 0.174, 0.16], "by_temperature_w_per_m_k": {"100 K": 0.123, "150 K": 0.133, "200 K": 0.138, "250 K": 0.141, "300 K": 0.143, "400 K": 0.144, "500 K": 0.145, "600 K": 0.146}}, "dielectric_response": {"method": "Perturbation theory in r²SCAN+rVV10 by our DFT code, on one shifted k-point, with the ions' part from the harmonic modes at Γ. One soft mode can dominate that part in a cell.", "known_error": "These weren't checked against measurements, and defect levels in a quenched cell's gap can inflate them. In 99 chalcogenide cells the electronic constant was a median 6% above that of a method in VASP, and the static one 9%.", "electronic_dielectric_constant": 5.64, "static_dielectric_constant": 7.65, "mean_born_charges_e": {"Ge": 2.29, "Se": -1.13}}, "run_times": ["r²SCAN+rVV10 relaxation, perturbation theory with a field and Allen–Feldman sums in our DFT code (100 atoms): 1,532 s on 16 vCPUs (AMD EPYC)."]}